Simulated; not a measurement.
{"formula": "Hf5Mn4Ni", "space_group": "P4/mmm", "property": "magnetic ground state among collinear orders", "method": {"name": "r²SCAN", "program": "dft", "known_error": "On metals of V to Ni other than oxides and halides in our tests, it told rightly whether a magnet has a net moment or is an antiferromagnet in 82 of 96, made strong magnets' net moments 14% too large on average, and gave moments to 13 of 22 that have no magnetic order. Its competing phases and elements may have used any of our builds. Put on one zero, their energies agreed within 0.13 meV per atom in nine of ten, but about one magnetic run in fifty ended in another state."}, "notes": ["The moments are spins alone, and a site's is that within a sphere whose radius is about 0.4 of its atom's shortest bond.", "A label such as Hf1 counts that element's sites, in the structure's order.", "The values with spin–orbit coupling rest on a further run, with no atom moved and the spins started along c. All the others leave it out.", "Plain r²SCAN's moments in the antiferromagnetic metals that we tested were about right where the measured ones are large, but 1 to 2 μB too high where those are about 2 μB or less. Plain r²SCAN also gives moments, small or large, to many metals that have no magnetic order.", "r²SCAN's large moments on Mn made several metals' volumes over 5% too large in our tests."], "caution": "Some of these results are doubtful; see the notes after them.", "structure": {"cell": {"a": 3.169, "c": 16.518}, "sites": [["Hf", "1a", 0, 0, 0], ["Hf", "2g", 0, 0, 0.2191], ["Hf", "2g", 0, 0, 0.4033], ["Mn", "2h", 0.5, 0.5, 0.1115], ["Mn", "2h", 0.5, 0.5, 0.313], ["Ni", "1d", 0.5, 0.5, 0.5]], "relaxed_in": "r²SCAN", "starting_structure": "a calculated one from the Alexandria database"}, "values": {"magnetic_order": "antiferromagnetic", "kind_of_order_is_decided_in_this_method": false, "net_moment_μB_per_formula_unit": 0.0, "site_moments_μB": {"Hf1": [0.45, -0.45], "Hf2": [0.23, -0.23], "Hf3": [0.03, -0.03], "Mn1": [3.46, -3.46], "Mn2": [0.13, -0.13]}, "with_spin_orbit": {"sizes_of_spin_moments_μB": {"Hf": {"from": 0.04, "to": 0.43}, "Mn": {"from": 0.15, "to": 3.5}}}, "without_it_on_the_same_k_points": {"sizes_of_spin_moments_μB": {"Hf": {"from": 0.04, "to": 0.43}, "Mn": {"from": 0.14, "to": 3.5}}}, "list_of_orders": [{"order": "the ground state's order (spins opposed in none of the Mn1–Mn1 pairs at 3.17 Å, none at 3.68 Å and all at 12.83 Å)", "energy_meV_per_magnetic_atom": -3.9}, {"order": "parallel spins", "energy_meV_per_magnetic_atom": 0}, {"order": "spins opposed in none of the Mn1–Mn1 pairs at 3.17 Å, all at 3.68 Å and none at 12.83 Å", "energy_meV_per_magnetic_atom": 45}, {"order": "spins opposed in none of the Mn1–Mn1 pairs at 3.17 Å, all at 3.68 Å and all at 12.83 Å", "energy_meV_per_magnetic_atom": 47}, {"order": "spins opposed in all of the Mn1–Mn1 pairs at 3.17 Å, none at 3.68 Å and none at 12.83 Å", "energy_meV_per_magnetic_atom": 213}]}, "ground_state": {"method": "r²SCAN", "program": "dft", "energy_above_hull_meV_per_atom": 110}, "notes_on_the_results": {"notes": ["By their coarse meshes of k-points, the list's energies can be several meV off.", "The magnetic order is undecided, since the lowest states are too close to rank with confidence. One of them has a net moment of 5.3 μB per formula unit, and the values are for another. Spins are parallel out to 12.68 Å, and opposed in all of the Mn1–Mn1 pairs at 12.83 Å and in none at 13.07 Å. The spins form (001) layers 3.7 to 12.8 Å apart, two up and two down.", "This is the lowest state found from 33 collinear starts. The list's distances and energies, per magnetic atom, are from rougher runs with fewer k-points, on the structure relaxed from parallel spins. With the full k-points, and relaxed only where that promised a gain, this state lies 3.4 meV per magnetic atom below parallel spins. Relaxing this order promised next to no gain, so its structure is the one to which the parallel start relaxed. The list leaves out further states, from +55 up. The atoms that count as magnetic here are half of the Mn."]}}